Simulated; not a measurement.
{"formula": "Ba2AgAu4Sn3", "space_group": "P-4m2", "property": "Bader charges", "method": {"name": "r²SCAN, with Bader's analysis of the density", "program": "our DFT code", "known_error": "In our tests on over 100 crystals, our DFT code's and VASP's mean charges of an element differed by 0.01 e in the median, and by about 0.3 e at most, in perchlorates, where our DFT code's match a calculation with all the electrons."}, "notes": ["Sites are numbered by element in the order of the structure's list, and are given only where an element's atoms differ by 0.05 e or more.", "A Bader charge is not an oxidation state: in a salt it's usually smaller, and in an alloy it also counts how the atoms share the space.", "Our own script averages the atoms' charges, and gives any maximum of the density on a bond between two like atoms of a non-metal or metalloid to those atoms.", "Electrons between the atoms, as in an electride, count as an atom's unless the density has a maximum there.", "The values leave out spin–orbit coupling."], "values": {"mean_charges_e": {"Ba": 1.34, "Ag": -0.04, "Au": -0.9, "Sn": 0.32}, "charges_of_unlike_sites_e": {"Au1": -0.84, "Au2": -0.86, "Au3": -0.95, "Sn1": 0.25, "Sn2": 0.35}, "mean_basin_volumes_Å3": {"Ba": 27.0, "Ag": 21.6, "Au": 27.6, "Sn": 24.0}}, "structure": {"cell": {"a": 4.853, "c": 10.961}, "sites": [["Ba", "2g", 0, 0.5, 0.25], ["Ag", "1a", 0, 0, 0], ["Au", "1c", 0.5, 0.5, 0.5], ["Au", "1d", 0, 0, 0.5], ["Au", "2g", 0, 0.5, 0.8743], ["Sn", "1b", 0.5, 0.5, 0], ["Sn", "2g", 0, 0.5, 0.6251]], "relaxed_in": "r²SCAN", "starting_structure": "a calculated one from the Alexandria database"}, "ground_state": {"method": "r²SCAN", "program": "our DFT code", "energy_above_hull_meV_per_atom": 4, "magnetic_order": "none"}, "run_times": {"this_property": ["Our DFT code, r²SCAN single point with Bader charges (10 atoms, 384 k-points): 56 s on 4 vCPUs (AMD EPYC)."]}}